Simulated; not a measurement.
{"formula": "C6H12N2O8S3Zn", "space_group": "P2_1", "property": "orbital make-up of the electronic states", "method": {"name": "r²SCAN+rVV10, with Löwdin's projections of the states", "program": "our DFT code", "known_error": "In our tests on 61 crystals, our DFT code and VASP agreed within 0.05 eV on a centre and 1 point on a share nine times in ten, but another choice of orbitals often changes a share by 10 to 60% of itself, and typically moves a centre by 0.1 eV, or by 0.3 for an early metal's d and 0.7 for a metal's p."}, "notes": ["Our DFT code projects the states on free atoms' orbitals, made orthogonal by Löwdin's method, and our own script averages over energy, so counts and shares are approximate.", "A shell's centre is the mean energy of the middle 80% of its filled states, over all its element's atoms, and its marks are the means around their 10% and 90% points. Its count includes its share of the bonds, so a formally empty shell has one too.", "In our tests against measurement (in arXiv:1505.05245 and arXiv:2007.11150), r²SCAN put the d states of Zn and Cd 1.6 to 3.2 eV too high.", "Energies are from the valence-band top, and states are counted down to −12 eV, or −17 for Zn 3d. A shell may have gaps between its marks, so its centre is a mean and needn't be a level. Weight in a distant band can pull a mark far out, and the centre too.", "The shares of the highest filled and the lowest empty state are means over any states that are degenerate with them. Those within 0.3 eV can differ, since a flatter band nearby can outweigh that state.", "The rest of the states lies in shells that aren't named, such as most elements' outer s, or in no orbital, as between the atoms. Most metals' empty p shells aren't projected on, so their neighbours' counts and shares take in part of that weight.", "The remaining notes are on the crystal's structure and ground state.", "The gap in r²SCAN+rVV10 is typically 20 to 30% too narrow, by our tests."], "caution": "Some of these results are doubtful; see the notes after them.", "structure": {"cell": {"a": 5.028, "b": 9.169, "c": 13.575, "beta": 94.44}, "sites": [["N", "2a", 0.0638, 0, 0.2946], ["N", "2a", 0.1181, 0.5672, 0.6506], ["H", "2a", 0.0386, 0.5691, 0.9484], ["H", "2a", 0.0597, 0.077, 0.1652], ["H", "2a", 0.1814, 0.1164, 0.8785], ["H", "2a", 0.2243, 0.0412, 0.7783], ["H", "2a", 0.329, 0.3914, 0.0159], ["H", "2a", 0.3019, 0.6879, 0.735], ["H", "2a", 0.3025, 0.509, 0.0939], ["H", "2a", 0.3699, 0.3095, 0.4272], ["H", "2a", 0.3293, 0.3323, 0.8354], ["H", "2a", 0.455, 0.9773, 0.1864], ["H", "2a", 0.4454, 0.9311, 0.6404], ["H", "2a", 0.4463, 0.2781, 0.2193], ["Zn", "2a", 0.1135, 0.8318, 0.8833], ["C", "2a", 0.1583, 0.8793, 0.3354], ["C", "2a", 0.132, 0.4348, 0.3188], ["C", "2a", 0.1603, 0.4958, 0.5699], ["C", "2a", 0.2733, 0.8105, 0.0923], ["C", "2a", 0.3688, 0.4193, 0.3956], ["C", "2a", 0.4653, 0.8588, 0.1784], ["O", "2a", 0.0495, 0.7624, 0.1066], ["O", "2a", 0.061, 0.0139, 0.666], ["O", "2a", 0.0595, 0.1293, 0.1019], ["O", "2a", 0.1572, 0.3585, 0.2417], ["O", "2a", 0.1934, 0.4527, 0.0455], ["O", "2a", 0.2869, 0.0399, 0.8497], ["O", "2a", 0.3631, 0.8281, 0.0076], ["O", "2a", 0.3833, 0.7332, 0.7958], ["S", "2a", 0.0243, 0.8373, 0.4463], ["S", "2a", 0.4058, 0.7706, 0.293], ["S", "2a", 0.3981, 0.5528, 0.4927]], "relaxed_in": "r²SCAN+rVV10", "starting_structure": "a measured one from the Crystallography Open Database"}, "values": {"filled_shells": {"N 2p": {"electrons_per_atom": 3.3, "centre_eV": -4.46, "lower_mark_eV": -10.0, "upper_mark_eV": -1.3}, "H 1s": {"electrons_per_atom": 0.4, "centre_eV": -6.96, "lower_mark_eV": -8.9, "upper_mark_eV": -3.7}, "Zn 3d": {"electrons_per_atom": 10.0, "centre_eV": -4.47, "lower_mark_eV": -6.0, "upper_mark_eV": -2.5}, "C 2p": {"electrons_per_atom": 2.3, "centre_eV": -5.75, "lower_mark_eV": -8.7, "upper_mark_eV": -2.5}, "O 2p": {"electrons_per_atom": 4.9, "centre_eV": -4.31, "lower_mark_eV": -8.3, "upper_mark_eV": -1.4}, "S 3p": {"electrons_per_atom": 3.8, "centre_eV": -3.54, "lower_mark_eV": -7.7, "upper_mark_eV": -0.5}}, "shares_within_0.3_eV_of_the_valence_band_top_percent": {"S 3p": 57, "N 2p": 23, "C 2p": 10, "O 2p": 5, "H 1s": 1, "the rest": 2}, "shares_within_0.3_eV_of_the_conduction_band_bottom_percent": {"C 2p": 48, "S 3p": 28, "N 2p": 12, "O 2p": 1, "H 1s": 1, "the rest": 11}, "shares_of_the_highest_filled_state_percent": {"S 3p": 56, "N 2p": 23, "C 2p": 10, "O 2p": 7, "H 1s": 1, "Zn 3d": 1, "the rest": 2}, "shares_of_the_lowest_empty_state_percent": {"C 2p": 48, "S 3p": 27, "N 2p": 13, "O 2p": 1, "H 1s": 1, "the rest": 11}}, "ground_state": {"method": "r²SCAN+rVV10", "program": "our DFT code", "energy_above_hull_meV_per_atom": 173, "magnetic_order": "none"}, "notes_on_the_results": {"notes": ["What a shell has below the lowest energy that is counted, as in the 2s bands of N, O and F, is left out, so its count can be short. That limit may run through a band here, so the marks and centres of N 2p may depend on it.", "The remaining notes are on the crystal's structure and ground state.", "Its volume ends 6% smaller than in the measured structure from which it began. The calculation leaves out thermal and zero-point expansion."]}, "run_times": {"this_property": ["Our DFT code, r²SCAN+rVV10 single point with density of states (64 atoms, 45 k-points, 264-point k-mesh for the density of states): 3.5 min on 16 vCPUs (AMD EPYC)."]}}